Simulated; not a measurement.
{"formula": "Cd4BeSe5", "space_group": "I-4", "property": "point defect", "of": {"defect": "interstitial H"}, "method": {"name": "HSE06 supercell at one k-point, with the atoms held where r²SCAN+rVV10 left them after a search in PBEsol, and corrected for its size", "program": "VASP 6.6.1, with our DFT code for the band gap and the permittivities, and pydefect 0.10.1 for the correction", "known_error": "Hydrogen's levels were 0.09 eV from measured ones on average in eight semiconductors."}, "notes": ["Charges from +1 to −1 were calculated, in a supercell of 50 atoms whose images lie 11.0 Å apart. There, at one mean-value k-point, away from Γ, VASP relaxed twelve defect structures with PBEsol, and then, with r²SCAN+rVV10, the best at each charge that the defect held. A relaxation stops, often at its first step in the second functional, once it is predicted to gain under 4 meV more in the first or 8 meV in the second, and that gain is counted. One that runs out of steps may have up to 50 meV left. The size correction (after Kumagai and Oba) uses a static permittivity of 9.7 to 9.8 by axis.", "Only its likeliest places were calculated, so a lower one may have been missed. Only the nearest neighbours are listed, so longer bonds may be left out.", "The remaining notes are on the crystal's structure and ground state.", "The gap in r²SCAN+rVV10 is typically 20 to 30% too narrow, by our tests."], "structure": {"cell": {"a": 9.291, "c": 5.929}, "sites": [["Cd", "8g", 0.1036, 0.2903, 0.4995], ["Be", "2a", 0, 0, 0], ["Se", "2c", 0, 0.5, 0.25], ["Se", "8g", 0.085, 0.8198, 0.7844]], "relaxed_in": "r²SCAN+rVV10", "starting_structure": "a calculated one, made by putting other elements into a structure from the Materials Project or the Crystallography Open Database and relaxing it with the learned potential PET-OMat"}, "values": {"host_band_gap_eV": 1.97, "stable_charges": [1, -1], "transition_levels": [{"charges": "+1/-1", "above_valence_band_eV": 1.71, "below_conduction_band_eV": 0.26}]}, "ground_state": {"method": "r²SCAN+rVV10", "program": "our DFT code", "energy_above_hull_meV_per_atom": 15, "magnetic_order": "none"}, "notes_on_the_results": {"notes": ["VASP then ran HSE06 on three of the defect's structures and on the perfect cell, with the atoms held. Those are the states that were stable in r²SCAN or might become so, and the hybrid hasn't tested any other charge. The valence-band top is the perfect cell's highest level, moved by r²SCAN's step from its k-point to the true top, and the gap of 2.0 eV is HSE06's by our DFT code.", "As the Fermi level rises through the gap, the defect's charge goes from +1 to −1. (+1/−1) lies 1.71 eV above the valence-band top and 0.26 eV below the conduction-band bottom. It takes more than one electron at once (negative U), and there the charge 0 lies 0.24 eV higher by a hydrogen-like estimate.", "Counting from the valence-band top, the study from r²SCAN+rVV10's energies, in the same gap, has (+1/−1) at 1.55 eV.", "At a charge of +1, it has 1 Se at 1.49 Å. At a charge of −1, it has 3 Cd at 1.92 to 2.31 Å."]}, "run_times": {"this_property": ["Our DFT code, r²SCAN single point, 2 runs (10 atoms): 8 s (32 k-points) and 23 s (160 k-points) on 4 vCPUs (AMD EPYC).", "Our DFT code, r²SCAN single point with band energies, 2 runs (10 atoms, 32 k-points): 9 s (bands at 3 k-points) and 19 s (bands at 42 k-points) on 4 vCPUs (AMD EPYC).", "Our DFT code, HSE06 single point (10 atoms, 45 k-points): 55 s on 16 vCPUs (AMD EPYC).", "Our DFT code, r²SCAN single point with band energies (10 atoms, 5×5×5 k-mesh, bands at 4 k-points): 18 s on 4 vCPUs (AMD EPYC).", "Our DFT code, r²SCAN DFPT Γ-point phonons, permittivity and Born charges with their ground state (10 atoms, 81 k-points, 192-point k-mesh for the density and further k-points of its own for the field's response): 1.8 min on 16 vCPUs (AMD EPYC).", "pydefect, finite-size charge corrections, 18 runs: 1 to 3 s each on 4 vCPUs (AMD EPYC), summing to 34 s.", "Its runs, timed or not, include those on the perfect crystal, and the semilocal search for the defect's structures."]}}